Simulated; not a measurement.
{"material": "amorphous SiO₂/largely crystalline HfO₂ with an oxide layer of 75% Eu and 25% Rb", "family": "dipole layers between amorphous silica and largely crystalline hafnia", "design": {"dopant": "Rb", "codopant": "Eu", "share": 75}, "added_cations_1e14_per_cm2": {"Eu": 5.44, "Rb": 1.81}, "method": "Learned potentials made this structure. NEP89 quenched the two films, and PET-MAD relaxed them, and then, with every mass set to 25 u, melted the middle of the stack at 5000 K, held it at 3200 K for 4.5 ps, cooled it to 1400 K in 9 ps and then to 100 K, and relaxed it. r²SCAN in VASP at 420 eV (PAW, Γ point, dipole correction) then relaxed it for up to 12 steps, towards 0.12 eV/Å. Atoms tagged 0 stayed where the potentials put them, and those tagged 2 moved as one body. A threshold shift is the vacuum step of a blank, which is the same stack with a layer of HfO₂, less this stack's. The learned potential is poor for open 4f shells, so it melted Y in place of Eu, and only the DFT relaxation tells the two apart. There Eu is trivalent, with its 4f electrons held in the core, so their levels are left out of the gap. Our DFT code has no PAW file of Eu, Gd or Yb with 4f in the core, so VASP calculated these cells. The undoped ones are our DFT code's.", "check_against_measurements": "This method missed its check: for six elements, differences between mean shifts were 0.32 V off, where 0.25 was allowed and predicting no change gives 0.44. That supports a large change's direction, and not its size. The other quantities are unchecked. No measured shift was compared for Eu. No measured shift was compared for Rb.", "limits": "There is no silicon channel, gate metal or fixed charge, and the layer was put at the interface by hand. The potentials have no explicit long-range electrostatics. PET-MAD's energies favour large dipoles more than r²SCAN's do, so it probably exaggerates differences between layers. The slab's free faces can set its gap. The melt's height is fixed by an assumed volume for each oxide, which the added thickness mostly repeats.", "note": "This is one small glass. Its step scatters from glass to glass by 0.6 to 1.2 V, depending on the layer, so only the mean of many is a prediction. A state's shares are of its weight inside VASP's PAW spheres, and another division would give other shares.", "zero_of_the_shifts": "The blank only adds HfO₂ to HfO₂, which should shift nothing, yet its vacuum step lies 0.26 ± 0.05 V from that of the stack with no layer, for an unknown cause. So the zero of these shifts is unsure by about that much, and those from the blank were mostly more negative than the measured ones.", "threshold_shift_of_all_cells_V": {"mean": -0.809, "standard_error": 0.083, "cells": 127, "mean_from_the_stack_with_no_layer": -0.547}, "r2SCAN": {"vacuum_step_hafnia_less_silica_eV": -2.911, "slab_gap_eV": 1.942, "highest_filled_state_shares": {"O": 0.98, "Si": 0.02, "Hf": 0.0, "Eu": 0.0, "Rb": 0.0}, "lowest_empty_state_shares": {"O": 0.14, "Si": 0.0, "Hf": 0.85, "Eu": 0.0, "Rb": 0.0}, "threshold_shift_V": 1.856, "largest_force_left_eV_per_angstrom": 0.161, "dopants": {"Eu": {"effective_coordination_number": 5.34, "oxygen_bond_angstrom": 2.319, "share_of_its_oxygens_on_Si": 0.4, "share_of_its_oxygens_on_Hf": 0.55}, "Rb": {"effective_coordination_number": 5.16, "oxygen_bond_angstrom": 2.987, "share_of_its_oxygens_on_Si": 0.69, "share_of_its_oxygens_on_Hf": 0.31}}, "Si_O_Si_bridges": 44, "oxygens_on_one_Si": 8, "O_O_bonds": 0}, "structure_from_the_learned_potentials": {"cell_angstrom": [10.5, 10.5, 29.0], "elements": "O Si O O O Si Si Si Si O O Si O O Si O O Si O O O Si O O O O O Si Si Si O O O O O Si O Si O Si O O O Si Si O O O Si Si O O Si O Si O O O O O O Si O O Si O O O O O O Si Hf O O Hf O Hf O Hf O O Hf O Hf O O O O O Hf Hf Hf O O Hf O O O Hf O Hf O Hf O O O O Hf Hf Hf Hf O Hf O O O Hf O O O O O Hf O Hf O O O O Hf O O O O Hf O O O O O Hf O O Eu Eu Eu O O Eu O O O Eu Rb Eu O O O Rb O O", "tags": "000101101000011110101101111000110100010111000001100111101000011001010111222211211122221111112221221122221111221112222112212122111112211121222211111111111111111111", "positions_angstrom": [[9.705, 2.914, 5.13], [5.353, 4.503, 6.541], [2.316, 9.972, 5.654], [5.166, 4.159, 10.367], [0.91, 6.389, 7.47], [8.22, 5.522, 12.236], [4.941, 9.66, 11.51], [0.956, 6.766, 5.871], [2.131, 7.071, 13.667], [6.154, 0.969, 7.736], [7.594, 1.298, 5.568], [10.492, 2.656, 8.28], [0.578, 3.699, 7.185], [5.933, 9.05, 8.576], [4.045, 3.785, 9.178], [1.7, 7.143, 9.972], [1.881, 9.773, 10.155], [9.18, 1.547, 5.906], [5.038, 0.295, 10.324], [6.654, 5.392, 6.161], [10.427, 2.47, 14.252], [2.317, 8.366, 10.874], [1.204, 1.643, 8.658], [0.506, 0.474, 12.572], [8.356, 7.151, 12.209], [2.331, 1.831, 14.15], [7.418, 4.847, 11.031], [7.882, 5.614, 7.167], [3.874, 9.891, 6.191], [2.011, 6.292, 8.656], [9.696, 4.686, 12.07], [6.18, 6.551, 9.555], [5.508, 2.968, 6.024], [3.317, 5.977, 13.578], [10.183, 0.298, 5.557], [0.75, 9.684, 6.12], [4.953, 0.424, 5.488], [6.925, 7.886, 8.892], [9.308, 1.839, 7.505], [1.044, 1.897, 13.204], [10.05, 0.183, 9.998], [2.638, 4.714, 9.131], [0.666, 5.363, 5.048], [6.073, 1.426, 6.17], [3.725, 6.947, 6.353], [9.153, 5.271, 6.322], [5.13, 4.514, 8.162], [1.076, 2.931, 11.903], [10.101, 3.308, 11.259], [10.303, 4.247, 5.863], [4.221, 5.457, 5.896], [10.101, 3.448, 9.654], [0.92, 0.069, 9.105], [8.711, 9.831, 12.117], [6.508, 4.97, 9.644], [3.804, 10.355, 7.755], [9.14, 2.009, 11.642], [2.442, 7.147, 5.417], [4.506, 8.368, 6.116], [0.769, 9.697, 7.753], [0.193, 8.203, 5.654], [7.867, 8.548, 11.502], [6.336, 8.882, 11.845], [7.91, 7.113, 7.817], [4.909, 0.551, 8.705], [1.756, 7.997, 12.367], [7.689, 4.542, 8.388], [4.069, 2.192, 8.926], [3.37, 6.848, 7.95], [3.91, 8.48, 11.026], [8.107, 8.4, 9.942], [9.723, 0.459, 11.549], [0.88, 6.571, 23.514], [0.872, 2.569, 21.945], [0.88, 5.094, 22.13], [4.378, 1.317, 23.526], [9.641, 1.032, 20.098], [2.679, 10.37, 18.329], [2.63, 5.421, 23.946], [0.8, 2.223, 19.831], [4.384, 4.006, 18.373], [1.192, 8.757, 18.2], [6.128, 3.98, 22.42], [6.13, 0.169, 23.952], [0.877, 1.314, 23.525], [7.876, 10.348, 22.131], [6.1, 9.001, 20.338], [9.454, 6.048, 16.401], [2.62, 9.024, 20.302], [5.657, 8.064, 15.295], [6.316, 4.867, 18.531], [4.381, 2.421, 19.795], [7.879, 6.57, 23.516], [4.375, 7.818, 21.938], [0.878, 10.349, 22.124], [9.617, 4.619, 18.037], [2.627, 2.611, 23.9], [7.874, 2.57, 21.94], [9.544, 8.949, 16.569], [9.6, 9.984, 18.284], [6.131, 7.86, 23.893], [7.878, 1.319, 23.524], [4.379, 10.345, 22.137], [2.628, 3.979, 22.424], [9.703, 3.682, 20.076], [6.137, 3.723, 20.306], [2.552, 1.212, 19.915], [8.159, 6.012, 18.785], [6.128, 9.232, 22.421], [9.627, 9.235, 22.41], [6.035, 10.457, 18.089], [2.542, 4.928, 18.563], [2.61, 3.731, 20.33], [4.379, 6.565, 23.521], [2.622, 7.863, 23.891], [9.621, 2.615, 23.902], [7.874, 7.82, 21.931], [1.078, 7.625, 19.83], [0.573, 6.04, 18.676], [9.629, 5.425, 23.944], [4.378, 5.094, 22.131], [4.333, 9.041, 18.194], [9.629, 7.866, 23.881], [4.383, 7.909, 19.858], [4.375, 2.566, 21.941], [2.627, 9.231, 22.416], [7.874, 5.166, 13.774], [7.8, 3.505, 18.228], [9.887, 3.466, 16.446], [7.351, 8.664, 18.11], [7.62, 7.642, 19.808], [9.63, 0.171, 23.942], [6.129, 5.419, 23.944], [9.583, 8.59, 19.951], [6.153, 1.236, 19.833], [7.946, 2.166, 19.783], [2.624, 0.168, 23.945], [2.858, 6.528, 19.782], [7.878, 5.098, 22.128], [0.881, 7.82, 21.927], [6.125, 2.611, 23.895], [9.626, 3.982, 22.425], [5.826, 6.509, 19.658], [2.563, 0.221, 16.385], [4.209, 9.863, 14.995], [0.79, 7.404, 16.385], [4.343, 6.405, 15.484], [4.498, 10.345, 12.904], [8.025, 0.722, 18.127], [1.178, 2.031, 16.171], [5.864, 0.217, 16.194], [4.313, 1.151, 18.211], [6.13, 5.736, 16.728], [7.551, 7.424, 16.278], [4.28, 3.14, 12.669], [9.83, 4.685, 14.608], [2.641, 8.066, 14.929], [1.218, 3.432, 18.136], [0.634, 0.842, 18.053], [8.024, 0.94, 14.735], [0.762, 6.414, 14.31], [2.655, 5.952, 16.85]]}, "structure_after_r2SCAN": {"cell_angstrom": [10.5, 10.5, 29.0], "elements": "O Si O O O Si Si Si Si O O Si O O Si O O Si O O O Si O O O O O Si Si Si O O O O O Si O Si O Si O O O Si Si O O O Si Si O O Si O Si O O O O O O Si O O Si O O O O O O Si Hf O O Hf O Hf O Hf O O Hf O Hf O O O O O Hf Hf Hf O O Hf O O O Hf O Hf O Hf O O O O Hf Hf Hf Hf O Hf O O O Hf O O O O O Hf O Hf O O O O Hf O O O O Hf O O O O O Hf O O Eu Eu Eu O O Eu O O O Eu Rb Eu O O O Rb O O", "tags": "000101101000011110101101111000110100010111000001100111101000011001010111222211211122221111112221221122221111221112222112212122111112211121222211111111111111111111", "positions_angstrom": [[9.705, 2.914, 5.13], [5.353, 4.503, 6.541], [2.316, 9.972, 5.654], [5.097, 4.221, 10.369], [0.91, 6.389, 7.47], [8.129, 5.476, 12.162], [4.919, 9.595, 11.473], [0.956, 6.766, 5.871], [1.824, 7.142, 13.546], [6.154, 0.969, 7.736], [7.594, 1.298, 5.568], [10.492, 2.656, 8.28], [0.578, 3.699, 7.185], [5.927, 9.07, 8.591], [4.016, 3.805, 9.175], [1.683, 7.156, 9.954], [1.941, 9.821, 10.111], [9.18, 1.547, 5.906], [5.012, 0.275, 10.327], [6.654, 5.392, 6.161], [10.388, 2.448, 14.233], [2.283, 8.396, 10.826], [1.204, 1.643, 8.658], [0.486, 0.443, 12.577], [8.307, 7.099, 12.162], [2.315, 1.753, 14.143], [7.382, 4.788, 10.952], [7.882, 5.614, 7.167], [3.874, 9.891, 6.191], [2.011, 6.292, 8.656], [9.614, 4.636, 12.056], [6.166, 6.567, 9.533], [5.508, 2.968, 6.024], [2.942, 5.993, 13.435], [10.183, 0.298, 5.557], [0.75, 9.684, 6.12], [4.953, 0.424, 5.488], [6.919, 7.898, 8.871], [9.308, 1.839, 7.505], [1.024, 1.863, 13.196], [10.065, 0.142, 10.007], [2.611, 4.712, 9.108], [0.666, 5.363, 5.048], [6.073, 1.426, 6.17], [3.725, 6.947, 6.353], [9.153, 5.271, 6.322], [5.13, 4.514, 8.162], [1.039, 2.902, 11.904], [10.06, 3.267, 11.254], [10.303, 4.247, 5.863], [4.221, 5.457, 5.896], [10.083, 3.428, 9.658], [0.923, 0.074, 9.089], [8.703, 9.781, 12.126], [6.456, 4.972, 9.593], [3.804, 10.355, 7.755], [9.109, 1.959, 11.641], [2.442, 7.147, 5.417], [4.506, 8.368, 6.116], [0.769, 9.697, 7.753], [0.193, 8.203, 5.654], [7.855, 8.517, 11.48], [6.321, 8.849, 11.831], [7.91, 7.113, 7.817], [4.909, 0.551, 8.705], [1.587, 8.139, 12.283], [7.689, 4.542, 8.388], [4.073, 2.201, 8.96], [3.37, 6.848, 7.95], [3.879, 8.415, 11.034], [8.106, 8.41, 9.923], [9.709, 0.411, 11.547], [0.528, 6.627, 23.43], [0.52, 2.625, 21.862], [0.528, 5.15, 22.046], [4.026, 1.373, 23.443], [9.296, 1.1, 20.066], [2.343, 10.402, 18.357], [2.278, 5.476, 23.863], [0.452, 2.285, 19.78], [4.036, 4.075, 18.32], [0.814, 8.837, 18.203], [5.776, 4.036, 22.336], [5.778, 0.225, 23.869], [0.525, 1.37, 23.442], [7.524, 10.404, 22.048], [5.758, 9.057, 20.275], [9.218, 6.07, 16.369], [2.287, 9.087, 20.239], [5.322, 8.077, 15.239], [5.985, 4.922, 18.461], [4.031, 2.496, 19.72], [7.527, 6.626, 23.433], [4.023, 7.874, 21.855], [0.526, 10.405, 22.041], [9.29, 4.663, 17.955], [2.275, 2.667, 23.817], [7.522, 2.626, 21.857], [9.215, 9.093, 16.527], [9.275, 10.059, 18.263], [5.779, 7.916, 23.81], [7.526, 1.375, 23.441], [4.027, 10.401, 22.054], [2.276, 4.035, 22.341], [9.352, 3.726, 20.031], [5.788, 3.798, 20.242], [2.214, 1.298, 19.892], [7.824, 6.076, 18.712], [5.776, 9.288, 22.338], [9.275, 9.291, 22.327], [5.7, 10.518, 18.061], [2.191, 5.004, 18.518], [2.269, 3.812, 20.271], [4.027, 6.621, 23.438], [2.27, 7.919, 23.808], [9.269, 2.67, 23.819], [7.522, 7.876, 21.848], [0.728, 7.671, 19.776], [0.233, 6.062, 18.703], [9.277, 5.481, 23.86], [4.026, 5.15, 22.047], [4.008, 9.102, 18.162], [9.277, 7.921, 23.798], [4.051, 7.964, 19.8], [4.023, 2.622, 21.858], [2.275, 9.287, 22.333], [7.692, 5.11, 13.68], [7.474, 3.57, 18.184], [9.553, 3.446, 16.421], [7.024, 8.744, 18.075], [7.278, 7.695, 19.73], [9.278, 0.226, 23.858], [5.777, 5.475, 23.861], [9.228, 8.651, 19.916], [5.794, 1.328, 19.758], [7.604, 2.225, 19.717], [2.272, 0.224, 23.862], [2.526, 6.621, 19.68], [7.526, 5.153, 22.045], [0.529, 7.875, 21.844], [5.773, 2.667, 23.812], [9.274, 4.038, 22.342], [5.483, 6.587, 19.534], [2.172, 0.117, 16.406], [3.9, 9.93, 14.936], [0.508, 7.548, 16.278], [4.028, 6.342, 15.337], [4.451, 10.307, 12.847], [7.688, 0.779, 18.125], [1.002, 2.068, 16.176], [5.589, 0.266, 16.18], [3.942, 1.211, 18.155], [5.849, 5.722, 16.652], [7.239, 7.487, 16.209], [4.31, 2.559, 12.284], [9.659, 4.682, 14.544], [2.358, 8.073, 14.854], [0.866, 3.516, 18.116], [0.324, 0.907, 18.08], [7.822, 0.991, 14.712], [0.416, 6.571, 14.17], [2.299, 5.947, 16.777]]}, "run_times": ["melt and quench of 2 cells with the learned potential PET-MAD, 64 runs (162 atoms): 2,958 to 5,435 s each on 4 vCPUs (AMD EPYC, Intel Xeon).", "r²SCAN relaxation in VASP, 127 runs (162 atoms): 1,085 to 6,194 s each on 16 vCPUs (AMD EPYC, Intel Xeon).", "HSE06 single point in VASP, 4 runs (162 atoms): 1,265 to 1,934 s each on 16 vCPUs (AMD EPYC, Intel Xeon)."]}